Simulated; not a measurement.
{"formula": "La2Ag2In", "space_group": "P4/mbm", "property": "Bader charges", "method": {"name": "r²SCAN, with Bader's analysis of the density", "program": "our DFT code", "known_error": "In our tests on over 100 crystals, our DFT code's and VASP's mean charges of an element differed by 0.01 e in the median, and by about 0.3 e at most, in perchlorates, where our DFT code's match a calculation with all the electrons."}, "notes": ["A Bader charge is not an oxidation state: in a salt it's usually smaller, and in an alloy it also counts how the atoms share the space.", "Our own script averages the atoms' charges, and gives any maximum of the density on a bond between two like atoms of a non-metal or metalloid to those atoms.", "Electrons between the atoms, as in an electride, count as an atom's unless the density has a maximum there."], "structure": {"cell": {"a": 8.141, "c": 4.115}, "sites": [["La", "4g", 0.1782, 0.6782, 0], ["Ag", "4h", 0.3774, 0.8774, 0.5], ["In", "2b", 0, 0, 0.5]], "relaxed_in": "r²SCAN", "starting_structure": "a calculated one from the Open Quantum Materials Database"}, "values": {"mean_charges_e": {"La": 1.41, "Ag": -1.05, "In": -0.72}, "mean_basin_volumes_Å3": {"La": 24.4, "Ag": 26.9, "In": 33.7}}, "ground_state": {"method": "r²SCAN", "program": "our DFT code", "energy_above_hull_meV_per_atom": 16, "magnetic_order": "none"}, "notes_on_the_results": {"notes": ["The remaining notes are on the crystal's structure and ground state.", "The crystal lies 16 meV per atom above another structure of this formula, one built by analogy with a form of Sm₂Ni₂In, in space group Cmmm."]}, "run_times": {"this_property": ["Our DFT code, r²SCAN single point with Bader charges (10 atoms, 350 k-points): 46 s on 4 vCPUs (Intel Xeon)."]}}